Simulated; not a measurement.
{"formula": "Y6BiSe4", "space_group": "Cmcm", "property": "electric field gradients and quadrupole couplings", "method": {"name": "r²SCAN+rVV10", "program": "dft", "known_error": "In our tests on 74 crystals, 83 quadrupole couplings of various elements lay typically 10% from the measured ones, and within 25% four times in five, though small ones can be far off."}, "notes": ["The gradients are for atoms at rest. Vzz is the tensor's principal value of largest size. A coupling is the size of eQVzz/h, for the isotope's tabulated quadrupole moment Q (Stone, IAEA, INDC(NDS)-0833, 2021, and for Bi arXiv:2503.19488). A site's number counts its element's sites in the structure's order. The gradients are calculated with harder PAW data than usual, which can change the gradients at elements other than Bi by about a tenth.", "Spin–orbit coupling is left out, which can move the gradients at and beside Bi. In our tests it moved some heavy elements' by next to nothing, and Bi's in Bi₂Se₃ by over half."], "caution": "Some of these results are doubtful; see the notes after them.", "values": {"sites": {"Y1": {"Vzz_1e21_V_per_m2": -2.73, "asymmetry": 0.06}, "Y2": {"Vzz_1e21_V_per_m2": 3.17, "asymmetry": 0.36}, "Y3": {"Vzz_1e21_V_per_m2": 2.5, "asymmetry": 0.08}, "Y4": {"Vzz_1e21_V_per_m2": -1.43, "asymmetry": 0.19}, "Bi": {"Vzz_1e21_V_per_m2": -30.2, "asymmetry": 0.76, "Vzz_axis": "along a", "isotope": "209Bi", "quadrupole_coupling_size_MHz": 308, "highest_NQR_line_MHz": 48.8}, "Se1": {"Vzz_1e21_V_per_m2": -2.83, "asymmetry": 0.18}, "Se2": {"Vzz_1e21_V_per_m2": 1.16, "asymmetry": 0.86}}}, "structure": {"cell": {"a": 4.088, "b": 13.253, "c": 20.723}, "sites": [["Y", "4a", 0, 0, 0], ["Y", "4c", 0, 0.1531, 0.25], ["Y", "8f", 0, 0.2681, 0.5951], ["Y", "8f", 0, 0.451, 0.1621], ["Bi", "4c", 0, 0.829, 0.25], ["Se", "8f", 0, 0.0877, 0.1226], ["Se", "8f", 0, 0.358, 0.0363]], "relaxed_in": "r²SCAN+rVV10", "starting_structure": "a calculated one from the Alexandria database"}, "ground_state": {"method": "r²SCAN+rVV10", "program": "dft", "energy_above_hull_meV_per_atom": 4, "magnetic_order": "none"}, "notes_on_the_results": {"notes": ["By Löwdin's projections, Bi's p orbital along the axis of Vzz holds 1.31 electrons, and the two across it 1.27 each on average. These counts move charge from anions to cations, so they compare only between sites with like neighbours, and to about 0.03 electron. In our tests an imbalance of under 0.2 electron followed the gradient poorly.", "At Y1, Y2, Y3, Y4, Se1 and Se2, a coarser mesh of k-points may change the gradient by up to a quarter, or by 0.04 × 10²¹ V/m² where it is small.", "Where the asymmetry is near 1, Vzz's sign and axis say little."]}, "run_times": {"this_property": ["r²SCAN+rVV10 single point with electric field gradients, 2 runs (22 atoms, 800 eV cutoff): 2.0 min (160 k-points) and 3.5 min (441 k-points) on 16 vCPUs (Intel Xeon).", "r²SCAN+rVV10 single point (22 atoms, 160 k-points): 75 s on 16 vCPUs (Intel Xeon).", "Together these used 1.8 vCPU-hours."]}}